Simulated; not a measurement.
{"formula": "Sr3Ir4Ga4", "space_group": "I-43m", "property": "phonon spectrum", "method": {"name": "harmonic phonons by finite displacements in r²SCAN", "program": "The DFT code for the forces and phonopy 4.13 for the interpolation, with our own scripts for the force constants and sums", "known_error": "In our tests on crystals that r²SCAN makes metals without moments, the entropy at 298 K was typically 2% from the measured one and at worst 13% too low (13 crystals), the highest optical frequency at Γ, without any longitudinal shift, typically 4% and at worst 14% (14), and the zone's boundary wasn't tested."}, "notes": ["The force constants are from frozen waves at 3 distinct wavevectors, on a superlattice that is at least 13 Å across.", "The electrons are smeared by 0.15 eV, which weakens any anomaly that comes from the Fermi surface.", "The sums over the modes are given whether or not the crystal survives to each temperature, and leave out anharmonicity, thermal expansion and the electrons' part.", "The k-points can move a metal's low modes far: in our tests a denser mesh raised one by half in one metal, and made a large imaginary one real in another.", "An instability that the Fermi surface causes between the calculated wavevectors could be missed, as could a weak one to a uniform strain.", "The Debye temperature is that of a Debye spectrum with the same mean frequency, and can lie far from the usual one, which rests on the sound waves.", "The dispersion's lines are in the reciprocal axes of the conventional cell, and run from Γ up to the wave that doubles the primitive cell. A point with * is interpolated, which is least sure for the lowest branches, and can make a real mode imaginary.", "The values leave out spin–orbit coupling."], "structure": {"cell": {"a": 7.75}, "sites": [["Sr", "6b", 0, 0.5, 0.5], ["Ir", "8c", 0.1279, 0.1279, 0.1279], ["Ga", "8c", 0.3086, 0.3086, 0.3086]], "relaxed_in": "r²SCAN", "starting_structure": "a calculated one from the Materials Project"}, "values": {"has_imaginary_modes": false, "highest_frequency_cm-1": 268, "optical_frequencies_at_gamma_cm-1": [64, 64, 64, 89, 89, 89, 105, 105, 105, 109, 110, 110, 111, 111, 111, 150, 150, 150, 156, 156, 159, 159, 159, 185, 185, 185, 258, 258, 258, 268], "frequencies_at_zone_boundary_cm-1": {"N": [35, 54, 55, 61, 76, 76, 83, 88, 94, 97, 102, 106, 108, 111, 114, 117, 123, 125, 135, 144, 144, 147, 154, 154, 155, 157, 172, 181, 183, 254, 258, 261, 263], "H": [44, 44, 44, 76, 76, 76, 78, 78, 78, 96, 96, 96, 121, 121, 121, 126, 126, 126, 127, 127, 155, 155, 155, 155, 155, 158, 177, 177, 177, 249, 263, 263, 263]}, "dispersion_cm-1": {"(ζ, 0, 0)": {"ζ = 0": [0, 0, 0, 64, 64, 64, 89, 89, 89, 105, 105, 105, 109, 110, 110, 111, 111, 111, 150, 150, 150, 156, 156, 159, 159, 159, 185, 185, 185, 258, 258, 258, 268], "ζ = 1/2*": [38, 38, 55, 55, 74, 78, 87, 88, 88, 94, 100, 100, 103, 113, 117, 117, 122, 126, 140, 140, 141, 155, 156, 156, 158, 158, 178, 182, 182, 253, 260, 260, 265], "ζ = 1": [44, 44, 44, 76, 76, 76, 78, 78, 78, 96, 96, 96, 121, 121, 121, 126, 126, 126, 127, 127, 155, 155, 155, 155, 155, 158, 177, 177, 177, 249, 263, 263, 263]}, "(ζ, ζ, 0)": {"ζ = 0": [0, 0, 0, 64, 64, 64, 89, 89, 89, 105, 105, 105, 109, 110, 110, 111, 111, 111, 150, 150, 150, 156, 156, 159, 159, 159, 185, 185, 185, 258, 258, 258, 268], "ζ = 1/4*": [30, 32, 55, 59, 65, 74, 83, 88, 90, 97, 103, 104, 106, 110, 113, 113, 117, 118, 144, 148, 148, 153, 154, 157, 157, 158, 179, 184, 184, 256, 258, 259, 266], "ζ = 1/2": [35, 54, 55, 61, 76, 76, 83, 88, 94, 97, 102, 106, 108, 111, 114, 117, 123, 125, 135, 144, 144, 147, 154, 154, 155, 157, 172, 181, 183, 254, 258, 261, 263]}, "(ζ, ζ, ζ)": {"ζ = 0": [0, 0, 0, 64, 64, 64, 89, 89, 89, 105, 105, 105, 109, 110, 110, 111, 111, 111, 150, 150, 150, 156, 156, 159, 159, 159, 185, 185, 185, 258, 258, 258, 268], "ζ = 1/2*": [62, 62, 62, 65, 65, 65, 85, 85, 85, 103, 103, 103, 104, 104, 124, 124, 133, 136, 136, 136, 148, 148, 148, 154, 154, 154, 155, 182, 182, 255, 260, 260, 260], "ζ = 1": [44, 44, 44, 76, 76, 76, 78, 78, 78, 96, 96, 96, 121, 121, 121, 126, 126, 126, 127, 127, 155, 155, 155, 155, 155, 158, 177, 177, 177, 249, 263, 263, 263]}}, "density_of_states": {"bin_width_cm-1": 20, "percent_of_modes": [0, 2, 8, 7, 14, 17, 10, 21, 3, 6, 0, 0, 6, 6]}, "mean_frequency_cm-1": 133, "mean_frequency_by_element_cm-1": {"Sr": 107, "Ir": 118, "Ga": 167}, "debye_temperature_of_the_mean_frequency_K": 255, "widest_gap_cm-1": 64, "branch_groups": [{"branches": 29, "range_cm-1": [0, 185], "kinetic_energy_percent": {"Ir": 39, "Sr": 31, "Ga": 30}}, {"branches": 4, "range_cm-1": [249, 268], "kinetic_energy_percent": {"Ga": 84, "Ir": 16}}], "zero_point_energy_meV_per_atom": 24.7, "vibrational_free_energy_meV_per_atom": {"50 K": 24, "100 K": 18, "200 K": -6, "298 K": -41, "600 K": -194, "1000 K": -456}, "vibrational_entropy_J_per_K_mol_atoms": {"50 K": 5.4, "100 K": 15.4, "200 K": 29.9, "298 K": 39.3, "600 K": 56.3, "1000 K": 69.0}, "isochoric_heat_capacity_J_per_K_mol_atoms": {"50 K": 10.1, "100 K": 18.3, "200 K": 22.9, "298 K": 24.0, "600 K": 24.7, "1000 K": 24.9}, "isochoric_specific_heat_at_298_K_J_per_g_K": 0.201, "mean_on_site_force_constant_N_per_m": {"Sr": 69, "Ir": 184, "Ga": 132}, "rms_displacement_along_one_axis_at_298_K_Å": {"Sr": 0.118, "Ir": 0.071, "Ga": 0.09}, "rms_displacement_along_one_axis_at_0_K_Å": {"Sr": 0.047, "Ir": 0.03, "Ga": 0.042}}, "ground_state": {"method": "r²SCAN", "program": "dft", "energy_above_hull_meV_per_atom": 6, "magnetic_order": "none"}, "notes_on_the_results": {"notes": ["The zone's boundary is listed only where a wave doubles the cell. The softest mode there has 75% of its kinetic energy on Sr, 13% on Ga and 12% on Ir. Sr moves furthest."]}, "run_times": {"this_property": ["r²SCAN single point (11 atoms, 8×8×8 k-mesh): 66 s on 4 vCPUs (Intel Xeon).", "r²SCAN single point, 17 runs: from 33 s (11 atoms, 8×8×8 k-mesh) to 2.0 min (22 atoms, 256 k-points) on 16 vCPUs, summing to 23 min.", "phonopy, phonon spectrum and thermal properties from given force constants (11 atoms): 1 s on 4 vCPUs (Intel Xeon).", "phonopy, phonon density of states from given force constants (11 atoms): 1 s on 4 vCPUs (Intel Xeon).", "phonopy, phonon dispersion from given force constants (11 atoms): 1 s on 4 vCPUs (Intel Xeon).", "Together these used 6.3 vCPU-hours."]}}